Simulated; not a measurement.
{"formula": "Ba3Ge2N2", "space_group": "P2_1/m", "property": "shifts of the vibrations at Γ with pressure", "method": {"name": "harmonic modes at Γ, from force constants by displacements in r²SCAN+rVV10, in cells with 2% less and more volume, with the shape and atoms relaxed", "program": "The DFT code, with our own scripts for the modes and their slopes", "known_error": "In our only test on a metal, Sb, the slope was nearly twice the measured one, while in 14 insulators without moments, half of 62 measured slopes, all under 10 cm⁻¹ per GPa, were met within 0.4."}, "notes": ["A Grüneisen parameter is −d ln ν/d ln V, and a slope is that times the frequency over the bulk modulus, both at zero pressure and 0 K.", "Under 50 cm⁻¹ neither a Grüneisen parameter nor a slope counts as a value, since a small error in the forces can change them much.", "In our tests, two codes' Grüneisen parameters differed by up to 0.15 for lines above 170 cm⁻¹, and mostly by up to 0.4 for those from 90 to 150, and none under 90 was compared. For a line near 90 cm⁻¹ that pressure softens fast, they were −5.9 and −4.4.", "In our tests on 20 non-magnetic metals in r²SCAN, 1.5 times the k-points along each axis changed the highest line's Grüneisen parameter by 3% or less in 18, and by 10 and 14% in the other two.", "The cell's angles change too, so the axes' changes needn't add up to the volume's.", "The k-points can move a metal's low modes far: in our tests a denser mesh raised one by half in one metal, and made a large imaginary one real in another."], "caution": "Some of these results are doubtful; see the notes after them.", "values": {"highest_mode_slope_cm-1_per_GPa": 6.1, "highest_mode_gruneisen_parameter": 0.45, "least_gruneisen_parameter_of_modes_from_50_cm-1": 0.43, "modes": [{"frequency_cm-1": 49, "symmetry": "Bg", "allowed_in": "Raman", "gruneisen_parameter": null, "slope_cm-1_per_GPa": null, "kinetic_energy_and_motion": "Ba 79%"}, {"frequency_cm-1": 62, "symmetry": "Au", "allowed_in": "infrared", "gruneisen_parameter": 1.6, "slope_cm-1_per_GPa": 2.2, "kinetic_energy_and_motion": "Ge 74%, Ba 25%"}, {"frequency_cm-1": 65, "symmetry": "Au", "allowed_in": "infrared", "gruneisen_parameter": 1.4, "slope_cm-1_per_GPa": 2.0, "kinetic_energy_and_motion": "Ba 98%"}, {"frequency_cm-1": 66, "symmetry": "Bu", "allowed_in": "infrared", "gruneisen_parameter": 1.7, "slope_cm-1_per_GPa": 2.4, "kinetic_energy_and_motion": "Ba 79%, Ge 19%"}, {"frequency_cm-1": 71, "symmetry": "Ag", "allowed_in": "Raman", "gruneisen_parameter": 1.2, "slope_cm-1_per_GPa": 1.8, "kinetic_energy_and_motion": "Ba 84%"}, {"frequency_cm-1": 71, "symmetry": "Bg", "allowed_in": "Raman", "gruneisen_parameter": 1.2, "slope_cm-1_per_GPa": 1.9, "kinetic_energy_and_motion": "Ba 90%"}, {"frequency_cm-1": 79, "symmetry": "Bu", "allowed_in": "infrared", "gruneisen_parameter": 0.9, "slope_cm-1_per_GPa": 1.5, "kinetic_energy_and_motion": "Ba 62%, Ge 35%"}, {"frequency_cm-1": 80, "symmetry": "Ag", "allowed_in": "Raman", "gruneisen_parameter": 1.1, "slope_cm-1_per_GPa": 2.0, "kinetic_energy_and_motion": "Ba 75%, Ge 23%"}, {"frequency_cm-1": 81, "symmetry": "Au", "allowed_in": "infrared", "gruneisen_parameter": 1.8, "slope_cm-1_per_GPa": 3.2, "kinetic_energy_and_motion": "Ba 82%, Ge 18%"}, {"frequency_cm-1": 83, "symmetry": "Bg", "allowed_in": "Raman", "gruneisen_parameter": 1.2, "slope_cm-1_per_GPa": 2.1, "kinetic_energy_and_motion": "Ba 99%"}, {"frequency_cm-1": 86, "symmetry": "Ag", "allowed_in": "Raman", "gruneisen_parameter": 1.1, "slope_cm-1_per_GPa": 2.0, "kinetic_energy_and_motion": "Ba 97%"}, {"frequency_cm-1": 89, "symmetry": "Bu", "allowed_in": "infrared", "gruneisen_parameter": 1.5, "slope_cm-1_per_GPa": 2.9, "kinetic_energy_and_motion": "Ge 60%, Ba 40%"}, {"frequency_cm-1": 101, "symmetry": "Ag", "allowed_in": "Raman", "gruneisen_parameter": 2.0, "slope_cm-1_per_GPa": 4.4, "kinetic_energy_and_motion": "Ge 77%, Ba 23%"}, {"frequency_cm-1": 105, "symmetry": "Bu", "allowed_in": "infrared", "gruneisen_parameter": 2.1, "slope_cm-1_per_GPa": 4.7, "kinetic_energy_and_motion": "Ba 68%, Ge 32%"}, {"frequency_cm-1": 109, "symmetry": "Ag", "allowed_in": "Raman", "gruneisen_parameter": 1.3, "slope_cm-1_per_GPa": 3.1, "kinetic_energy_and_motion": "Ba 96%"}, {"frequency_cm-1": 110, "symmetry": "Bu", "allowed_in": "infrared", "gruneisen_parameter": 1.9, "slope_cm-1_per_GPa": 4.4, "kinetic_energy_and_motion": "Ba 74%, Ge 25%"}, {"frequency_cm-1": 113, "symmetry": "Bu", "allowed_in": "infrared", "gruneisen_parameter": 1.8, "slope_cm-1_per_GPa": 4.2, "kinetic_energy_and_motion": "Ba 79%, Ge 21%"}, {"frequency_cm-1": 117, "symmetry": "Ag", "allowed_in": "Raman", "gruneisen_parameter": 1.1, "slope_cm-1_per_GPa": 2.8, "kinetic_energy_and_motion": "Ba 99%"}, {"frequency_cm-1": 127, "symmetry": "Ag", "allowed_in": "Raman", "gruneisen_parameter": 0.8, "slope_cm-1_per_GPa": 2.3, "kinetic_energy_and_motion": "Ba 87%"}, {"frequency_cm-1": 134, "symmetry": "Bg", "allowed_in": "Raman", "gruneisen_parameter": 0.9, "slope_cm-1_per_GPa": 2.6, "kinetic_energy_and_motion": "Ge 66%, Ba 29%; shifts GeN₂ groups"}, {"frequency_cm-1": 135, "symmetry": "Au", "allowed_in": "infrared", "gruneisen_parameter": 0.7, "slope_cm-1_per_GPa": 2.1, "kinetic_energy_and_motion": "Ge 74%, Ba 22%; shifts GeN₂ groups"}, {"frequency_cm-1": 159, "symmetry": "Bu", "allowed_in": "infrared", "gruneisen_parameter": 1.1, "slope_cm-1_per_GPa": 3.8, "kinetic_energy_and_motion": "Ge 62%, Ba 25%; shifts GeN₂ groups"}, {"frequency_cm-1": 161, "symmetry": "Ag", "allowed_in": "Raman", "gruneisen_parameter": 1.0, "slope_cm-1_per_GPa": 3.6, "kinetic_energy_and_motion": "Ge 66%, Ba 19%; shifts GeN₂ groups"}, {"frequency_cm-1": 174, "symmetry": "Ag", "allowed_in": "Raman", "gruneisen_parameter": 1.04, "slope_cm-1_per_GPa": 3.9, "kinetic_energy_and_motion": "Ge 71%, Ba 16%; shifts GeN₂ groups"}, {"frequency_cm-1": 178, "symmetry": "Bu", "allowed_in": "infrared", "gruneisen_parameter": 1.26, "slope_cm-1_per_GPa": 4.8, "kinetic_energy_and_motion": "Ge 59%, Ba 28%; shifts GeN₂ groups"}, {"frequency_cm-1": 228, "symmetry": "Bg", "allowed_in": "Raman", "gruneisen_parameter": 1.51, "slope_cm-1_per_GPa": 7.5, "kinetic_energy_and_motion": "Ge 100%; stretches Ge–Ge"}, {"frequency_cm-1": 230, "symmetry": "Au", "allowed_in": "infrared", "gruneisen_parameter": 1.42, "slope_cm-1_per_GPa": 7.1, "kinetic_energy_and_motion": "N 98%; turns GeN₂ groups"}, {"frequency_cm-1": 234, "symmetry": "Ag", "allowed_in": "Raman", "gruneisen_parameter": 1.43, "slope_cm-1_per_GPa": 7.2, "kinetic_energy_and_motion": "N 79%, Ge 18%; turns GeN₂ groups"}, {"frequency_cm-1": 236, "symmetry": "Ag", "allowed_in": "Raman", "gruneisen_parameter": 1.02, "slope_cm-1_per_GPa": 5.2, "kinetic_energy_and_motion": "Ge 85%; stretches Ge–Ge"}, {"frequency_cm-1": 236, "symmetry": "Bg", "allowed_in": "Raman", "gruneisen_parameter": 1.37, "slope_cm-1_per_GPa": 7.0, "kinetic_energy_and_motion": "N 94%; turns GeN₂ groups"}, {"frequency_cm-1": 240, "symmetry": "Bu", "allowed_in": "infrared", "gruneisen_parameter": 1.51, "slope_cm-1_per_GPa": 7.8, "kinetic_energy_and_motion": "N 94%; turns GeN₂ groups"}, {"frequency_cm-1": 256, "symmetry": "Bg", "allowed_in": "Raman", "gruneisen_parameter": 1.21, "slope_cm-1_per_GPa": 6.7, "kinetic_energy_and_motion": "N 94%; turns GeN₂ groups"}, {"frequency_cm-1": 263, "symmetry": "Au", "allowed_in": "infrared", "gruneisen_parameter": 1.23, "slope_cm-1_per_GPa": 7.0, "kinetic_energy_and_motion": "N 91%; turns GeN₂ groups"}, {"frequency_cm-1": 392, "symmetry": "Bu", "allowed_in": "infrared", "gruneisen_parameter": 0.75, "slope_cm-1_per_GPa": 6.4, "kinetic_energy_and_motion": "N 87%; bends GeN₂ groups"}, {"frequency_cm-1": 410, "symmetry": "Ag", "allowed_in": "Raman", "gruneisen_parameter": 0.76, "slope_cm-1_per_GPa": 6.7, "kinetic_energy_and_motion": "N 92%; bends GeN₂ groups"}, {"frequency_cm-1": 559, "symmetry": "Bu", "allowed_in": "infrared", "gruneisen_parameter": 0.44, "slope_cm-1_per_GPa": 5.4, "kinetic_energy_and_motion": "N 83%, Ge 16%; stretches Ge–N antisymmetrically"}, {"frequency_cm-1": 584, "symmetry": "Ag", "allowed_in": "Raman", "gruneisen_parameter": 0.43, "slope_cm-1_per_GPa": 5.5, "kinetic_energy_and_motion": "N 86%; stretches Ge–N antisymmetrically"}, {"frequency_cm-1": 589, "symmetry": "Bu", "allowed_in": "infrared", "gruneisen_parameter": 0.58, "slope_cm-1_per_GPa": 7.3, "kinetic_energy_and_motion": "N 93%; stretches Ge–N symmetrically"}, {"frequency_cm-1": 633, "symmetry": "Ag", "allowed_in": "Raman", "gruneisen_parameter": 0.45, "slope_cm-1_per_GPa": 6.1, "kinetic_energy_and_motion": "N 92%; stretches Ge–N symmetrically"}], "bulk_modulus_GPa": 46, "percent_change_of_axes_for_1_percent_of_volume": {"a": 0.32, "b": 0.42, "c": 0.24}}, "structure": {"cell": {"a": 9.627, "b": 4.016, "c": 10.111, "beta": 113.66}, "sites": [["Ba", "2e", 0.0284, 0.25, 0.1738], ["Ba", "2e", 0.6158, 0.25, 0.8572], ["Ba", "2e", 0.8129, 0.25, 0.4415], ["Ge", "2e", 0.2469, 0.25, 0.8467], ["Ge", "2e", 0.4222, 0.25, 0.4452], ["N", "2e", 0.0702, 0.25, 0.6756], ["N", "2e", 0.181, 0.25, -0.0017]], "relaxed_in": "r²SCAN+rVV10", "starting_structure": "a measured one from the Crystallography Open Database"}, "ground_state": {"method": "r²SCAN+rVV10", "program": "dft", "energy_above_hull_meV_per_atom": 0, "magnetic_order": "none"}, "notes_on_the_results": {"notes": ["If it's really a metal, free electrons largely hide the infrared lines.", "A separate calculation of its harmonic spectrum, by frozen waves, found no imaginary mode at its own wavevectors."]}, "run_times": {"this_property": ["r²SCAN+rVV10 relaxation in a fixed cell, 7 runs (14 atoms, 240 k-points): from 14 s (3 steps) to 48 s (4 steps) on 16 vCPUs, summing to 3.3 min.", "r²SCAN+rVV10 finite-difference Γ-point phonons with their ground state, 3 runs (14 atoms, 240 k-points): 19 to 40 min each on 16 vCPUs, summing to 82 min.", "Together these used 23 vCPU-hours."]}}